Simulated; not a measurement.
{"formula": "NaLiMgCl4", "space_group": "Imma", "property": "electric field gradients and quadrupole couplings", "method": {"name": "r²SCAN", "program": "dft", "known_error": "In our tests on 74 crystals, 83 quadrupole couplings of various elements lay typically 10% from the measured ones, and within 25% four times in five, though small ones can be far off."}, "notes": ["The gradients are for atoms at rest. Vzz is the tensor's principal value of largest size. A coupling is the size of eQVzz/h, for the isotope's tabulated quadrupole moment Q (Stone, IAEA, INDC(NDS)-0833, 2021). A site's number counts its element's sites in the structure's order.", "The remaining notes are on the crystal's structure and ground state.", "The gap of a halide in r²SCAN is typically 25 to 35% too narrow, by our tests."], "values": {"sites": {"Na": {"Vzz_1e21_V_per_m2": 0.43, "asymmetry": 0.31, "isotope": "23Na", "quadrupole_coupling_size_MHz": 1.08, "highest_NQR_line_MHz": 0.551}, "Li": {"Vzz_1e21_V_per_m2": 0.031, "asymmetry": 0.17, "isotope": "7Li", "quadrupole_coupling_size_MHz": 0.03, "highest_NQR_line_MHz": 0.015}, "Mg": {"Vzz_1e21_V_per_m2": -0.91, "asymmetry": 0.26, "isotope": "25Mg", "quadrupole_coupling_size_MHz": 4.38, "highest_NQR_line_MHz": 1.3}, "Cl1": {"Vzz_1e21_V_per_m2": 5.77, "asymmetry": 0.39, "Vzz_axis": "at 37° to its shortest bond (to Li)", "isotope": "35Cl", "quadrupole_coupling_size_MHz": 11.4, "highest_NQR_line_MHz": 5.84}, "Cl2": {"Vzz_1e21_V_per_m2": -5.36, "asymmetry": 0.17, "Vzz_axis": "at 70° to its shortest bond (to Li)", "isotope": "35Cl", "quadrupole_coupling_size_MHz": 10.6, "highest_NQR_line_MHz": 5.32}}}, "structure": {"cell": {"a": 7.55, "b": 7.548, "c": 10.848}, "sites": [["Na", "4c", 0.25, 0.25, 0.25], ["Li", "4e", 0, 0.25, 0.64], ["Mg", "4a", 0, 0, 0], ["Cl", "8h", 0, 0.0023, 0.7721], ["Cl", "8i", 0.231, 0.25, 0.9971]], "relaxed_in": "r²SCAN", "starting_structure": "a calculated one from the Alexandria database"}, "ground_state": {"method": "r²SCAN", "program": "dft", "energy_above_hull_meV_per_atom": 19, "magnetic_order": "none"}, "notes_on_the_results": {"notes": ["By Löwdin's projections, Cl1's p orbital along the axis of Vzz holds 1.89 electrons, and the two across it 1.95 each on average; Cl2's p orbital along the axis of Vzz holds 1.95 electrons, and the two across it 1.91 each on average. These counts move charge from anions to cations, so they compare only between sites with like neighbours, and to about 0.03 electron. In our tests an imbalance of under 0.2 electron followed the gradient poorly."]}, "run_times": {"this_property": ["r²SCAN single point with electric field gradients (14 atoms, 5×5×5 k-mesh): 15 s on 4 vCPUs (Intel Xeon).", "r²SCAN single point (14 atoms, 5×5×5 k-mesh): 24 s on 4 vCPUs (Intel Xeon).", "Together these used 2.6 vCPU-minutes."]}}